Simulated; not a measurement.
{"material": "ZrO2 with Y on 3.12% of the cation sites, Ga on 3.12% of the cation sites and compensating vacancies on 1.56% of the O sites, stress-free", "series": ["ZrO2 with 1 X on cation sites, 1 Ga on cation sites and 1 anion vacancy, in a cell of 32 formula units, stress-free: the element X changes", "ZrO2 with 1 Y on cation sites, 1 X on cation sites and 1 anion vacancy, in a cell of 32 formula units, stress-free: the element X changes", "Fluorite oxides with 1 Y on cation sites, 1 Ga on cation sites and 1 anion vacancy, in a cell of 32 formula units, stress-free: the host changes", "ZrO2 with n Y on cation sites, n Ga on cation sites and n anion vacancies, in a cell of 32 formula units, stress-free: the number n changes"], "method": "Plane-wave PAW DFT in our DFT code, with static nuclei, in a neutral periodic cell of 32 formula units, Zr30YGaO63. Structures were searched with the learned potential PET-MAD, which also proposed the steps, and relaxed on r²SCAN+rVV10's forces at the k-point (¼, ¼, ¼). Values in r²SCAN, PBEsol and LDA are each relaxed again in that functional, on its own lattice, and HSE06's are single points on the r²SCAN+rVV10 structures. Energies, gaps and charges are taken on four k-points that include Γ, after a search for lower electronic states, which also tries spin in the main method, and in the others if the gap is narrow. A gap is between the last filled and the first empty level there, a defect's included. The smooth cutoff is centred at 570 eV, or 510 eV in HSE06. The cell's edges are free and its angles held, but for the monoclinic phase's own. The polar phase's long axis is a, its polar and spacer layers alternate along b, and its polar axis is c. Space groups are those of the pure oxides. Each phase was tested for a plateau by relaxing its atoms further, towards 0.001 eV/Å, and then its cell if they moved, and any fall of over 0.5 meV per formula unit was kept. The cations are in one fixed quasi-random arrangement. Coordinations are Hoppe's effective ones, with their weighted bond lengths. PET-MAD tried each compensating vacancy or guest anion on each site in turn, separately in each stress-free phase. The search for the tetragonal phase leans against forms in which Hf and Zr lose their eighth bond, and of two searches for a sevenfold phase, one that keeps it whole is preferred to one that half collapses. Two cells' levels are lined up by the mean electrostatic potential at their O atoms. There is no vibrational, surface or interface energy.", "known_errors": ["The checks against measurements give mean differences, for r²SCAN+rVV10 unless another method is named. Our marks were set beforehand. A value's is in brackets, and changes between compositions or stresses have to be within 50% of their size, with 80% going the right way.", "The polar phase's lattice constants, against measured ones of HfO2 with Ce, Y or Zr and of ZrO2: 0.6% off on 16 values (mark 1%). This met our marks.", "The HSE06 gap, against a film of Hf0.5Zr0.5O2: 6% too high on 1 value (mark 10%). This met our marks.", "The tetragonal phase's energy over the monoclinic's at 0 K, against the heats of that change in hot HfO2 and ZrO2: 28% too high on 2 values (mark 30%); the change is 98% off. This missed our marks.", "Whether the dopants with which one lab found a high remanent polarisation (Y, La, Sr, Ba, Nd, Sm and Er) favour polar over monoclinic HfO2, at 6.25%, more than those with a low one (Al, Ga, In, Mg, Co and Ni): 42 of 42 pairs go the right way. This met our marks. The order within either group wasn't tested.", "Which way HfO2's phases move with more Y, Sr, Ba, Mg or Ce, against experiment: 5 of 6 go the right way. This met our marks. The wrong one is Mg's.", "Other dopants weren't checked, nor the effects of vacancies or strain.", "VASP's r²SCAN+rVV10 differs by 6% on 23 energies (of 36 meV per formula unit on average).", "In undoped crystals, on 33 energies (of 47 meV per formula unit on average), the differences from the RPA are 6% for r²SCAN+rVV10, 33% for r²SCAN, 13% for PBEsol, 35% for LDA and 50% for HSE06.", "A doped cell's stress-free phases are searched twice, the second time harder. So a lower form may remain.", "Another quasi-random arrangement of the dopants changed 84 energies between phases by 24% on average, and 28 meV per formula unit at most."], "energy_over_the_polar_phase_meV_per_formula_unit": {"monoclinic (P2₁/c)": {"r²SCAN+rVV10": -27.9, "r²SCAN": -44.0, "PBEsol": -45.8, "LDA": -31.7, "HSE06": -56.8, "methods_agree_on_the_sign": "yes"}, "antipolar orthorhombic (Pbca)": {"r²SCAN+rVV10": -11.4, "r²SCAN": -7.8, "PBEsol": -9.3, "LDA": -10.6, "HSE06": -5.1, "methods_agree_on_the_sign": "yes"}, "tetragonal (P4₂/nmc)": {"r²SCAN+rVV10": -7.0, "r²SCAN": -2.1, "PBEsol": -5.4, "LDA": -22.1, "HSE06": -0.3, "methods_agree_on_the_sign": "too close to tell"}}, "lowest_of_these": {"r²SCAN+rVV10": "monoclinic", "r²SCAN": "monoclinic", "PBEsol": "monoclinic", "LDA": "monoclinic", "HSE06": "monoclinic"}, "r²SCAN+rVV10_over_the_polar_phase_in_two_other_quasi_random_arrangements_searched_once_meV_per_formula_unit": [{"monoclinic": -16.0, "antipolar": -8.7, "tetragonal": 3.2}, {"monoclinic": -32.5, "antipolar": -11.2, "tetragonal": -9.7}], "changes": {"from": "ZrO2, stress-free", "the monoclinic (P2₁/c) phase's energy over the polar phase's, in meV per formula unit": {"r²SCAN+rVV10": 6.3, "r²SCAN": 6.4, "PBEsol": 6.9, "LDA": 7.8, "HSE06": 5.9, "methods_agree_on_the_sign": "yes"}, "the antipolar orthorhombic (Pbca) phase's energy over the polar phase's, in meV per formula unit": {"r²SCAN+rVV10": 2.4, "r²SCAN": 2.2, "PBEsol": 1.9, "LDA": 2.6, "HSE06": 2.3, "methods_agree_on_the_sign": "too close to tell"}, "the tetragonal (P4₂/nmc) phase's energy over the polar phase's, in meV per formula unit": {"r²SCAN+rVV10": -33.8, "r²SCAN": -32.5, "PBEsol": -31.4, "LDA": -32.2, "HSE06": -32.0, "methods_agree_on_the_sign": "yes"}, "the polar phase's gap, in eV": {"r²SCAN+rVV10": -0.42, "r²SCAN": -0.39, "PBEsol": -0.33, "LDA": -0.35, "HSE06": -0.43, "methods_agree_on_the_sign": "yes"}, "the polar phase's last filled and first empty levels, in eV": {"HSE06": [0.05, -0.38]}}, "phases": {"polar orthorhombic (Pca2₁)": {"search": "PET-MAD relaxed 91 starts, of which 91 kept this phase, and r²SCAN+rVV10 refined 14.", "r²SCAN+rVV10": {"a_b_c_A": [5.262, 5.068, 5.095], "volume_per_cation_site_A3": 33.97, "by_element": {"Y": {"coordination": 6.8, "bond_A": 2.266, "bader_charge_e": 2.25}, "Zr": {"coordination": 6.6, "bond_A": 2.143, "bader_charge_e": 2.69}, "Ga": {"coordination": 4.4, "bond_A": 1.936, "bader_charge_e": 1.99}, "O": {"coordination": 3.3, "bond_A": 2.138, "bader_charge_e": -1.35}}, "mean_anion_shifts_from_fluorite_A": {"tetragonal_along_a": 0.34, "polar_along_c": 0.259, "antipolar_along_c": 0.246}, "rms_shift_from_the_pure_phase_A": 0.11}, "r²SCAN": {"a_b_c_A": [5.279, 5.079, 5.108]}, "PBEsol": {"a_b_c_A": [5.249, 5.057, 5.083]}, "LDA": {"a_b_c_A": [5.202, 5.024, 5.044]}, "gap_eV": {"r²SCAN+rVV10": 3.98, "r²SCAN": 4.01, "PBEsol": 3.54, "LDA": 3.55, "HSE06": 5.09}, "lowest_sites_found": [{"what": "anion vacancy", "bonded_sites": ["Ga", "Zr", "Zr"], "nearest_dopant_A": 2.1}]}, "monoclinic (P2₁/c)": {"search": "PET-MAD relaxed 91 starts, of which 91 kept this phase, and r²SCAN+rVV10 refined 14.", "r²SCAN+rVV10": {"a_b_c_A": [5.305, 5.14, 5.22], "angles_deg": [90.0, 90.0, 99.2], "volume_per_cation_site_A3": 35.13, "by_element": {"Y": {"coordination": 6.8, "bond_A": 2.256, "bader_charge_e": 2.24}, "Zr": {"coordination": 6.6, "bond_A": 2.139, "bader_charge_e": 2.68}, "Ga": {"coordination": 4.5, "bond_A": 1.954, "bader_charge_e": 1.99}, "O": {"coordination": 3.4, "bond_A": 2.136, "bader_charge_e": -1.34}}}, "r²SCAN": {"a_b_c_A": [5.343, 5.164, 5.215], "angles_deg": [90.0, 90.0, 99.4]}, "PBEsol": {"a_b_c_A": [5.306, 5.138, 5.203], "angles_deg": [90.0, 90.0, 99.6]}, "LDA": {"a_b_c_A": [5.251, 5.095, 5.171], "angles_deg": [90.0, 90.0, 99.5]}, "gap_eV": {"r²SCAN+rVV10": 4.15, "r²SCAN": 4.17, "PBEsol": 3.63, "LDA": 3.64, "HSE06": 5.25}, "last_filled_and_first_empty_levels'_shifts_from_the_polar_phase_eV": {"HSE06": [-0.01, 0.15]}, "lowest_sites_found": [{"what": "anion vacancy", "bonded_sites": ["Ga", "Zr", "Zr"], "nearest_dopant_A": 2.1}]}, "antipolar orthorhombic (Pbca)": {"search": "PET-MAD relaxed 91 starts, of which 91 kept this phase, and r²SCAN+rVV10 refined 13.", "r²SCAN+rVV10": {"a_b_c_A": [5.255, 5.039, 5.095], "volume_per_cation_site_A3": 33.73, "by_element": {"Y": {"coordination": 6.9, "bond_A": 2.276, "bader_charge_e": 2.25}, "Zr": {"coordination": 6.7, "bond_A": 2.146, "bader_charge_e": 2.69}, "Ga": {"coordination": 4.9, "bond_A": 1.967, "bader_charge_e": 2.0}, "O": {"coordination": 3.4, "bond_A": 2.14, "bader_charge_e": -1.35}}}, "r²SCAN": {"a_b_c_A": [5.265, 5.053, 5.11]}, "PBEsol": {"a_b_c_A": [5.243, 5.029, 5.084]}, "LDA": {"a_b_c_A": [5.204, 4.993, 5.042]}, "gap_eV": {"r²SCAN+rVV10": 4.18, "r²SCAN": 4.24, "PBEsol": 3.71, "LDA": 3.69, "HSE06": 5.31}, "last_filled_and_first_empty_levels'_shifts_from_the_polar_phase_eV": {"HSE06": [-0.16, 0.05]}, "lowest_sites_found": [{"what": "anion vacancy", "bonded_sites": ["Ga", "Zr", "Zr"], "nearest_dopant_A": 2.1}]}, "tetragonal (P4₂/nmc)": {"search": "PET-MAD relaxed 91 starts, of which 91 kept this phase, and r²SCAN+rVV10 refined 17.", "r²SCAN+rVV10": {"a_b_c_A": [5.186, 5.089, 5.085], "volume_per_cation_site_A3": 33.55, "by_element": {"Y": {"coordination": 7.8, "bond_A": 2.32, "bader_charge_e": 2.26}, "Zr": {"coordination": 6.6, "bond_A": 2.152, "bader_charge_e": 2.69}, "Ga": {"coordination": 4.0, "bond_A": 1.884, "bader_charge_e": 2.0}, "O": {"coordination": 3.3, "bond_A": 2.146, "bader_charge_e": -1.35}}, "rms_shift_from_the_pure_phase_A": 0.14, "share_of_Hf_and_Zr_with_eight_bonds_of_those_that_vacancies_allow": 0.99}, "r²SCAN": {"a_b_c_A": [5.211, 5.099, 5.096]}, "PBEsol": {"a_b_c_A": [5.165, 5.077, 5.073]}, "LDA": {"a_b_c_A": [5.098, 5.04, 5.035]}, "gap_eV": {"r²SCAN+rVV10": 4.54, "r²SCAN": 4.54, "PBEsol": 4.02, "LDA": 3.98, "HSE06": 5.65}, "last_filled_and_first_empty_levels'_shifts_from_the_polar_phase_eV": {"HSE06": [-0.17, 0.39]}, "lowest_sites_found": [{"what": "anion vacancy", "bonded_sites": ["Zr", "Zr", "Zr", "Zr"], "nearest_dopant_A": 4.0}]}, "non-polar orthorhombic (Pbcn)": {"search": "PET-MAD relaxed 171 starts, of which 52 kept this phase, and r²SCAN+rVV10 refined 5.", "not_found": "In r²SCAN+rVV10 it relaxed to a structure nearer to the tetragonal phase. It ended 0.12 Å rms from the pure tetragonal phase, with 0 atoms over 0.7 Å from its sites, and 9% of the way to the polar phase. That end lies at +5.4 meV per formula unit from the polar phase."}}, "r²SCAN+rVV10_structure_of_the_polar_phase": {"cell_A": [[10.525, 0.0, 0.0], [0.0, 10.137, 0.0], [0.0, 0.0, 10.19]], "fractional_positions": {"Y": "0.0126 0.0076 0.0012", "Zr": "0.0160 0.0035 0.5053; 0.9777 0.2288 0.2623; 0.9879 0.2402 0.7485; 0.0093 0.5130 0.9915; 0.0176 0.5099 0.4974; 0.9888 0.7393 0.2546; 0.9828 0.7415 0.7483; 0.2340 0.0090 0.2518; 0.2366 0.0075 0.7523; 0.2647 0.2444 0.9988; 0.2605 0.2453 0.4968; 0.2362 0.5074 0.7522; 0.2665 0.7384 0.0060; 0.2649 0.7403 0.4988; 0.5138 0.0104 0.9977; 0.5129 0.0079 0.4999; 0.4815 0.2450 0.2488; 0.4842 0.2415 0.7475; 0.5163 0.5091 0.9991; 0.5144 0.5092 0.4971; 0.4871 0.7427 0.2487; 0.4833 0.7429 0.7496; 0.7303 0.0083 0.2477; 0.7347 0.0090 0.7499; 0.7665 0.2439 0.9983; 0.7621 0.2437 0.5032; 0.7380 0.5102 0.2472; 0.7334 0.5081 0.7464; 0.7666 0.7446 0.9979; 0.7642 0.7422 0.4983", "Ga": "0.2548 0.5053 0.2567", "O": "0.1303 0.1610 0.1352; 0.1125 0.1369 0.3809; 0.1358 0.1419 0.6252; 0.1228 0.1493 0.8727; 0.1706 0.4018 0.3940; 0.0717 0.4046 0.6682; 0.1773 0.4092 0.9293; 0.1400 0.5984 0.1393; 0.1135 0.6526 0.3866; 0.1368 0.6402 0.6303; 0.1132 0.6455 0.8808; 0.0749 0.9013 0.1854; 0.1861 0.9108 0.4336; 0.0677 0.9083 0.6812; 0.1902 0.9035 0.9271; 0.3806 0.1097 0.1257; 0.3622 0.1096 0.3758; 0.3839 0.1086 0.6242; 0.3682 0.1073 0.8754; 0.3194 0.3540 0.1731; 0.4286 0.3434 0.4265; 0.3167 0.3441 0.6722; 0.4298 0.3453 0.9220; 0.3967 0.6141 0.1216; 0.3634 0.6027 0.3696; 0.3854 0.6059 0.6237; 0.3639 0.6076 0.8750; 0.3167 0.8403 0.1817; 0.4335 0.8385 0.4288; 0.3183 0.8410 0.6775; 0.4336 0.8396 0.9306; 0.6318 0.1479 0.1244; 0.6118 0.1443 0.3753; 0.6341 0.1423 0.6254; 0.6142 0.1461 0.8746; 0.5782 0.4046 0.1741; 0.6819 0.4075 0.4227; 0.5687 0.4068 0.6729; 0.6838 0.4093 0.9260; 0.6409 0.6431 0.1260; 0.6165 0.6429 0.3741; 0.6336 0.6439 0.6239; 0.6156 0.6439 0.8745; 0.5658 0.9114 0.1768; 0.6810 0.9093 0.4276; 0.5661 0.9102 0.6794; 0.6819 0.9124 0.9293; 0.8738 0.1133 0.1331; 0.8636 0.1065 0.3778; 0.8849 0.1063 0.6260; 0.8601 0.1145 0.8727; 0.8540 0.3631 0.1681; 0.9289 0.3412 0.4287; 0.8181 0.3420 0.6772; 0.9358 0.3421 0.9240; 0.8908 0.6151 0.1219; 0.8665 0.6054 0.3737; 0.8841 0.6063 0.6227; 0.8653 0.6010 0.8725; 0.8198 0.8457 0.1764; 0.9309 0.8411 0.4286; 0.8161 0.8419 0.6747; 0.9263 0.8336 0.9187"}}, "run_times": ["one phase's search with PET-MAD, and its r²SCAN+rVV10 relaxations in our DFT code, 20 runs (95 atoms): 242 to 1,979 s each on 8 vCPUs (AMD EPYC, Intel Xeon).", "tighter r²SCAN+rVV10 relaxations of the phases in our DFT code, 12 runs (95 atoms): 37 to 164 s each on 8 vCPUs (AMD EPYC, Intel Xeon).", "r²SCAN+rVV10 single points in our DFT code, with a search for lower electronic states and Bader charges (95 atoms): 2,592 s on 8 vCPUs (Intel Xeon).", "the phases, bands and saddle relaxed again in r²SCAN, in our DFT code, with steps from PET-MAD (95 atoms): 2,777 s on 8 vCPUs (Intel Xeon).", "tighter r²SCAN relaxations of the phases in our DFT code (95 atoms): 262 s on 8 vCPUs (Intel Xeon).", "r²SCAN single points in our DFT code, with a search for lower electronic states (95 atoms): 565 s on 8 vCPUs (Intel Xeon).", "the phases, bands and saddle relaxed again in PBEsol, in our DFT code, with steps from PET-MAD (95 atoms): 2,063 s on 8 vCPUs (Intel Xeon).", "tighter PBEsol relaxations of the phases in our DFT code (95 atoms): 242 s on 8 vCPUs (Intel Xeon).", "PBEsol single points in our DFT code, with a search for lower electronic states (95 atoms): 167 s on 8 vCPUs (Intel Xeon).", "the phases, bands and saddle relaxed again in LDA, in our DFT code, with steps from PET-MAD (95 atoms): 1,475 s on 8 vCPUs (Intel Xeon).", "tighter LDA relaxations of the phases in our DFT code (95 atoms): 658 s on 8 vCPUs (Intel Xeon).", "LDA single points in our DFT code, with a search for lower electronic states (95 atoms): 121 s on 8 vCPUs (AMD EPYC).", "HSE06 single points in our DFT code, with a search for lower electronic states (95 atoms): 1,444 s on 16 vCPUs (AMD EPYC).", "r²SCAN+rVV10 single points in our DFT code, with a search for lower electronic states, 2 runs (95 atoms): 142 to 252 s each on 8 vCPUs (Intel Xeon)."]}